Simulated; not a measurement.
{"formula": "Zr3Pd2PtIn3", "space_group": "P-62m", "property": "surface energy and work function", "of": {"face": "(1 1 -2 1)", "terminations": ["Pt, with In at 0.11 Å beneath it as cut", "2 Pd, with 2 Zr at 0.28 Å beneath it as cut"]}, "method": {"name": "r²SCAN on a slab", "program": "dft", "known_error": "In our r²SCAN tests, work functions were 0.2 eV too low on average and up to 0.7 (37 faces of 16 crystals), and five elements' mean surface energies within 21% of measurement; compounds' are untested."}, "notes": ["The surface stress is rough: in our test on one face of a metal, it went from 0.8 to 1.9 N/m with the mesh and the thickness.", "The cut breaks 13.3 Zr–In (3.10 to 3.18 Å), 8.9 Zr–Pd (2.93 Å), 4.4 Pt–In (2.72 Å), 4.4 Zr–Zr (3.65 Å), 3.0 Pd–In (2.75 Å) and 1.5 Zr–Pt (2.94 Å) bonds per nm², for the two new faces together.", "The slab's two sides differ, so its energy and stress are their means, and any pair of numbers is in the order of the terminations.", "The slab is bare and stoichiometric. A learned potential (PET-OMat) chose its cut and starting positions, from which r²SCAN relaxed it, with its middle held. A reconstruction may have been missed, and no other thickness was tried.", "The values leave out spin–orbit coupling."], "structure": {"cell": {"a": 7.465, "c": 3.648}, "sites": [["Zr", "3f", 0.3937, 0, 0], ["Pd", "2d", "1/3", "2/3", 0.5], ["Pt", "1a", 0, 0, 0], ["In", "3g", 0.7288, 0, 0.5]], "relaxed_in": "r²SCAN", "starting_structure": "a calculated one from the Open Quantum Materials Database", "slab": {"atoms": 36, "thickness_A": 10.4, "surface_cell": {"a": 8.31, "b": 8.31, "gamma": 102.2}}}, "values": {"mean_surface_energy_J_per_m2": 1.46, "work_function_eV": [4.41, 4.03], "mean_tensile_surface_stress_averaged_over_directions_N_per_m": 1.8, "outer_atoms_move_out_from_slab_middle_A": [{"Pt": -0.12}, {"Pd": -0.31}]}, "ground_state": {"method": "r²SCAN", "program": "dft", "energy_above_hull_meV_per_atom": 40, "magnetic_order": "none"}, "notes_on_the_results": {"notes": ["Another cut of this face gives 1.52 J/m², as the mean of its two sides."]}, "run_times": {"this_property": ["The learned potential PET-OMat, first guess at the structure, which DFT may not use (9 atoms): 13 s on 4 vCPUs (AMD EPYC).", "The learned potential PET-OMat, screening and relaxations of candidate slabs, 3 runs (at most 112 atoms): from 49 s (1 face) to 4.0 min (10 faces) on 16 vCPUs (AMD EPYC), summing to 5.8 min.", "r²SCAN relaxation in a fixed cell, 6 runs (cell with vacuum): from 21 s (18 atoms, 50 k-points, 6 steps) to 6.9 min (72 atoms, 15 k-points, 6 steps) on 16 vCPUs, summing to 12 min.", "r²SCAN single point, 9 runs: from 20 s (18 atoms, 120 k-points, cell with vacuum) to 6.5 min (72 atoms, 28 k-points, cell with vacuum) on 16 vCPUs, summing to 21 min.", "r²SCAN single point, 3 runs (9 atoms): from 3.9 min (1,225 k-points) to 4.0 min (1,320 k-points) on 4 vCPUs (Intel Xeon), summing to 12 min.", "Together these used 11 vCPU-hours.", "These runs were for 6 cuts of its faces together."]}}